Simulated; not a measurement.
{"guest": "Zr", "face": "CoSi₂(111)", "about": "Zr in place of Si, from the face inwards. That bears on whether it gathers at the face of a growing film of CoSi2, or is buried in it. The face was cut from the crystal with a = 5.35 Å, with Si outermost. ", "method": "Plane-wave PAW DFT in VASP 6.6.1, with its usual datasets at 450 eV. rev-vdW-DF2 made the structures, from the proposals of the learned potential PET-MAD. RPBE, BEEF-vdW and r²SCAN+rVV10 are single points on those, with all lengths scaled to each one's own lattice. The face is an ideal one, in a small cell with no other defect, and energies are electronic unless they say otherwise. The slab is Co16Si32, 10.7 Å thick with its lowest 12 atoms held, in a cell of 0.50 nm² by 24.3 Å. Its k-mesh is 3×3 for structures and 5×5 for energies, which are extrapolated from a Gaussian smearing of 0.2 eV, and have a dipole correction. The slab's runs have no spin, and each state was tested for a magnet from one start in rev-vdW-DF2. Against rev-vdW-DF2's, lengths are +0.7% in RPBE, +0.2% in BEEF-vdW, -0.7% in r²SCAN+rVV10. The guest is counted from solid Zr, and the atom that it replaces from solid Si, which needn't be in equilibrium with this compound.", "search": "One Si atom was replaced in each of 4 of its planes. At each site, PET-MAD relaxed 32 starts up to 1.5 Å off the site, and DFT the lowest one or two that stayed within 2.4 Å of it and left the other atoms on theirs. Any structure in which whole planes of the film had slid was set aside, even if lower, since these values are for the unfaulted film. The guest may be lower between the atoms, on top of the face, or where a neighbour has filled the site, none of which is sought here, and nor is any barrier.", "known_errors": ["Our check against measurements, mostly quoted ones, had only lone atoms in pure metals, with no halogen and only two on a lattice site. It added the interstitials' zero-point energies. For the deepest H's energy against the enthalpy of solution in the bulk, in 14 cases (H), rev-vdW-DF2 was off by a mean 0.11 eV (24% of their mean size), and by 21% in the changes between them, which met our mark. The first figure is 42% in RPBE, 52% in BEEF-vdW and 23% in r²SCAN+rVV10. For the face's state against the deepest, beside the enthalpy of segregation, in 15 cases (C, S, Si and H), rev-vdW-DF2 was off by a mean 0.29 eV (23% of their mean size), and by 56% in the changes between them, which missed our mark. The first figure is 25% in RPBE, 25% in BEEF-vdW and 30% in r²SCAN+rVV10. Those on a lattice site were off by 0.70 eV (50%) and 0.75 eV (79%), against measurements that we had marked beforehand as weak.", "In random samples, the differences between a case's states and tops moved by a mean 0.01 eV (1% of their mean size) and at most 0.10 eV, in 174 cases, with two more k-points each way in rev-vdW-DF2. Lone atoms' formation energies then moved by a mean 0.01 eV (1% of their mean size) and at most 0.14 eV, in 171 cases. The Bader charges' grid wasn't tested.", "Our DFT code, a second code with its own datasets, differed on the energies between states and tops by a mean 0.02 eV (1% of their mean size) and at most 0.14 eV, in 122 cases, and in r²SCAN+rVV10 by a mean 0.02 eV (1% of their mean size) and at most 0.15 eV, in 122 cases. It didn't repeat the formation energies.", "On lattice sites, a larger slab moved those differences in rev-vdW-DF2 by a mean 0.11 eV (13% of their mean size) and at most 0.53 eV, in 18 cases, and the formation energies by a mean 0.09 eV (5% of their mean size) and at most 0.59 eV, in 20 cases.", "Between the atoms, a larger slab moved those differences in rev-vdW-DF2 by a mean 0.08 eV (4% of their mean size) and at most 0.37 eV, in 9 cases, and the formation energies by a mean 0.05 eV (4% of their mean size) and at most 0.20 eV, in 9 cases.", "With three times the starts, on the same potential, 1 of 119 states and 1 of 15 tops were new or over 0.05 eV lower."], "sites": [{"site_under_the_outermost_atoms_Å": 0.0, "the_guest_lies": "in the site", "formation_energy_eV": {"rev-vdW-DF2": 0.04, "RPBE": 0.04, "BEEF-vdW": 0.06, "r²SCAN+rVV10": -0.06, "range": "0.12 eV, of values near zero", "signs": "differ"}, "energy_over_that_at_6.1_Å_eV": {"rev-vdW-DF2": -0.42, "RPBE": -0.45, "BEEF-vdW": -0.48, "r²SCAN+rVV10": -0.81, "range": "0.39 eV, 72% of their mean size", "signs": "agree"}, "in_rev-vdW-DF2": {"move_off_the_site_Å": 0.41, "height_over_the_clean_face's_outermost_atoms_Å": 0.41, "nearest_neighbours_Å": {"Co": [2.46, 2.46, 2.46], "Si": [2.86, 2.86, 2.86]}, "bader_charge_e": 1.29, "largest_move_of_a_film_atom_Å": 0.02, "it_and_its_neighbours_Å": "Zr 0.00 0.00 0.41; Co -1.91 1.10 -0.68; Co 0.00 -2.20 -0.68; Co 1.91 1.10 -0.68; Si -1.87 -1.08 -1.45; Si 0.00 2.16 -1.45; Si 1.88 -1.08 -1.45"}}, {"site_under_the_outermost_atoms_Å": 1.5, "the_guest_lies": "in the site", "formation_energy_eV": {"rev-vdW-DF2": 0.4, "RPBE": 0.5, "BEEF-vdW": 0.49, "r²SCAN+rVV10": 0.64, "range": "0.24 eV, 47% of their mean size", "signs": "agree"}, "energy_over_that_at_6.1_Å_eV": {"rev-vdW-DF2": -0.06, "RPBE": 0.0, "BEEF-vdW": -0.04, "r²SCAN+rVV10": -0.11, "range": "0.11 eV, of values near zero", "signs": "too near zero to tell"}, "in_rev-vdW-DF2": {"move_off_the_site_Å": 0.3, "height_over_the_clean_face's_outermost_atoms_Å": -1.16, "nearest_neighbours_Å": {"Co": [2.45, 2.45, 2.45, 2.57], "Si": [2.66, 2.66, 2.66, 2.84, 2.84, 2.84]}, "bader_charge_e": 1.35, "largest_move_of_a_film_atom_Å": 0.51, "it_and_its_neighbours_Å": "Zr 0.00 0.00 -1.16; Co 0.00 2.37 -0.53; Co -2.05 -1.18 -0.53; Co 2.05 -1.18 -0.53; Co 0.00 0.00 -3.73; Si 0.00 -2.33 0.12; Si 2.01 1.16 0.12; Si -2.01 1.16 0.12; Si 1.91 -1.10 -2.96; Si -1.91 -1.10 -2.96; Si 0.00 2.20 -2.96"}}, {"site_under_the_outermost_atoms_Å": 4.5, "the_guest_lies": "in the site", "formation_energy_eV": {"rev-vdW-DF2": 0.43, "RPBE": 0.47, "BEEF-vdW": 0.49, "r²SCAN+rVV10": 0.72, "range": "0.29 eV, 55% of their mean size", "signs": "agree"}, "energy_over_that_at_6.1_Å_eV": {"rev-vdW-DF2": -0.02, "RPBE": -0.03, "BEEF-vdW": -0.04, "r²SCAN+rVV10": -0.03, "range": "0.02 eV, of values near zero", "signs": "too near zero to tell"}, "in_rev-vdW-DF2": {"move_off_the_site_Å": 0.19, "height_over_the_clean_face's_outermost_atoms_Å": -4.35, "nearest_neighbours_Å": {"Co": [2.47, 2.47, 2.47, 2.5], "Si": [2.75, 2.76, 2.76, 2.78, 2.78, 2.79]}, "bader_charge_e": 1.37, "largest_move_of_a_film_atom_Å": 0.47, "it_and_its_neighbours_Å": "Zr 0.00 0.00 -4.35; Co -2.04 -1.18 -3.60; Co 0.00 2.36 -3.60; Co 2.04 -1.18 -3.60; Co 0.00 0.00 -6.85; Si -1.96 1.13 -2.78; Si 1.96 1.13 -2.78; Si 0.00 -2.27 -2.78; Si 0.00 2.21 -6.04; Si -1.91 -1.11 -6.04; Si 1.92 -1.11 -6.04"}}, {"site_under_the_outermost_atoms_Å": 6.1, "the_guest_lies": "in the site", "formation_energy_eV": {"rev-vdW-DF2": 0.46, "RPBE": 0.5, "BEEF-vdW": 0.53, "r²SCAN+rVV10": 0.75, "range": "0.29 eV, 52% of their mean size", "signs": "agree"}, "in_rev-vdW-DF2": {"move_off_the_site_Å": 0.03, "height_over_the_clean_face's_outermost_atoms_Å": -6.06, "nearest_neighbours_Å": {"Co": [2.43, 2.43, 2.43, 2.5], "Si": [2.77, 2.77, 2.77, 2.78, 2.78, 2.78]}, "bader_charge_e": 1.36, "largest_move_of_a_film_atom_Å": 0.25, "it_and_its_neighbours_Å": "Zr 0.00 0.00 -6.06; Co 0.00 -2.31 -6.81; Co 2.00 1.16 -6.81; Co -2.00 1.16 -6.81; Co 0.00 0.00 -3.56; Si 1.95 -1.13 -7.66; Si 0.00 2.26 -7.66; Si -1.96 -1.13 -7.66; Si -1.91 1.10 -4.37; Si 0.00 -2.21 -4.37; Si 1.91 1.10 -4.37"}}], "run_times": ["rev-vdW-DF2 single points on a crystal at several volumes in VASP, 3 runs (2 to 3 atoms): 289 to 395 s each on 16 vCPUs (AMD EPYC, Intel Xeon).", "RPBE single points on a crystal at several volumes in VASP, 3 runs (2 to 3 atoms): 23 to 52 s each on 16 vCPUs (AMD EPYC, Intel Xeon).", "BEEF-vdW single points on a crystal at several volumes in VASP, 3 runs (2 to 3 atoms): 356 to 445 s each on 16 vCPUs (AMD EPYC, Intel Xeon).", "r²SCAN+rVV10 single points on a crystal at several volumes in VASP, 3 runs (2 to 3 atoms): 148 to 367 s each on 16 vCPUs (AMD EPYC).", "a search with the learned potential PET-MAD, 5 runs (48 atoms): 32 to 73 s each on 16 vCPUs (AMD EPYC, Intel Xeon).", "rev-vdW-DF2 relaxation of a slab in VASP, with the learned potential PET-MAD choosing the steps, 6 runs (48 atoms): 300 to 504 s each on 16 vCPUs (AMD EPYC).", "rev-vdW-DF2 single point on a slab in VASP, with Bader's charges by critic2, 5 runs (48 atoms): 393 to 821 s each on 16 vCPUs (AMD EPYC, Intel Xeon).", "RPBE, BEEF-vdW and r²SCAN+rVV10 single points on a slab in VASP, 5 runs (48 atoms): 1,640 to 2,438 s each on 16 vCPUs (AMD EPYC, Intel Xeon).", "rev-vdW-DF2 test for spin in VASP, 5 runs (48 atoms): 535 to 948 s each on 16 vCPUs (AMD EPYC, Intel Xeon)."]}